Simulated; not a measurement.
{"formula": "BaZn3Sn4O12", "space_group": "Im-3", "property": "point defect", "of": {"defect": "Al on Sn's site"}, "method": {"name": "r²SCAN supercell at one k-point, searched from several starting structures in PBEsol, corrected for its size, and set against HSE06's band edges", "program": "VASP 6.6.1, with our DFT code for the band edges and the permittivity, and pydefect 0.10.1 for the correction", "known_error": "Twenty-four acceptors' levels were 0.26 eV from measured ones on average, and mostly too deep; formation energies were 0.5 eV off for Schottky and Frenkel pairs, nearly all in halides, and a like calculation of neutral oxygen vacancies was 0.8 eV off."}, "notes": ["The remaining notes are on the crystal's structure and ground state.", "The gap of an oxide of Zn, Cd, In or tetravalent Sn in r²SCAN is often half the real one."], "caution": "Some of these results are doubtful; see the notes after them.", "values": {"host_band_gap_eV": 2.95, "stable_charges": null, "transition_levels": [{"charges": "+3/+2", "above_valence_band_eV": 0.56, "below_conduction_band_eV": 2.39}, {"charges": "+2/+1", "above_valence_band_eV": null, "below_conduction_band_eV": null}, {"charges": "+1/0", "above_valence_band_eV": null, "below_conduction_band_eV": null}, {"charges": "0/-1", "above_valence_band_eV": 1.03, "below_conduction_band_eV": 1.92}], "formation_energy_with_fermi_level_at_valence_band_top_eV": {"+3": 0.0, "+2": 0.57, "+1": null, "0": 2.23, "-1": 3.26}, "formation_energy_with_fermi_level_in_mid_gap_eV": 1.78, "growth_for_these_energies": {"favours_the_defect": "most", "chemical_potentials_from_elements_at_0_K_eV": {"Al": -6.85, "Sn": -3.41}, "in_equilibrium_with": ["the phases into which the crystal would decompose, in its place", "O₂ gas at 1000 K and 1 bar", "solid SnO₂ from the Materials Project", "solid ZnO from the Materials Project", "solid ZnAl₂O₄ from the Materials Project"]}, "unpaired_electrons": {"+3": 0, "+2": 1, "+1": 0, "0": 1, "-1": 0}}, "structure": {"cell": {"a": 7.794}, "sites": [["Ba", "2a", 0, 0, 0], ["Zn", "6b", 0, 0.5, 0.5], ["Sn", "8c", 0.25, 0.25, 0.25], ["O", "24g", 0, 0.1814, 0.3104]], "relaxed_in": "r²SCAN", "starting_structure": "a calculated one from the Alexandria database"}, "ground_state": {"method": "r²SCAN", "program": "our DFT code", "energy_above_hull_meV_per_atom": 79, "magnetic_order": "none"}, "notes_on_the_results": {"notes": ["Charges from +3 to −1 were calculated, in a supercell of 80 atoms whose images lie 11.0 Å apart. There, at one mean-value k-point, away from Γ, VASP relaxed 16 defect structures with PBEsol, and then, with r²SCAN, the best at each charge that the defect held. A relaxation stops, often at its first step in the second functional, once it is predicted to gain under 4 meV more in the first or 8 meV in the second, and that gain is counted. One that runs out of steps may have up to 50 meV left. The size correction (after Kumagai and Oba) uses a static permittivity of 22.", "Aligned by the mean electrostatic potential, HSE06's valence-band top lies 0.91 eV below r²SCAN's, and its conduction-band bottom 0.16 eV above r²SCAN's, whose gap is 1.89 eV with the supercell's settings. These values leave out spin–orbit coupling, which hardly changes the ground state's gap. Unless it is said below, a deep level stays put while those edges move, so its depth changes by that edge's shift.", "At a charge of −1, it has 6 O at 1.97 Å, where Sn had 6 O at 2.07 Å. At a charge of 0, with one unpaired electron, it has 6 O at 1.97 Å, where Sn had 6 O at 2.07 Å. At a charge of +2, with one unpaired electron and 53% of the atoms' spin on two O, it has 5 O at 1.77 to 2.01 Å, where Sn had 6 O at 2.07 Å (of which 1 O is now 2.38 Å away), and lies 0.5 Å off the site, and one O atom has moved 1.4 Å off its site, and two O have formed a bond of 1.45 Å. At a charge of +3, it has 5 O at 1.76 to 2.07 Å, where Sn had 6 O at 2.07 Å (of which 1 O is now 2.46 Å away), and lies 0.5 Å off the site, and one O atom has moved 1.6 Å off its site, and two O have formed a bond of 1.42 Å.", "These energies put the crystal 79 meV per atom above its competing phases of other formulas, so it is taken as level with them, which narrows the chemical potentials' range or fixes them.", "The following capture's numbers are only for information, and aren't settled, since its level may in truth be shallow. At a charge of 0 the defect can capture an electron from the conduction-band bottom, which frees 1.92 eV. The atoms then move, by 0.6 amu^½ Å in mass-weighted distance, and give 0.32 eV to phonons, so the emission peaks at 1.60 eV. Of that relaxation, 0.28 eV is the correction for the cell's size, mostly for the ions' polarisation beyond it. The motion and its forces are only those within the cell. They relax too little within the cell for the phonons' energy to be told from noise, but by a classical estimate the band is 0.30 eV wide at half its height at 300 K. As it came, that energy is 65 meV, for a Huang–Rhys factor of 5.0, which is only for information. The two states' parabolas cross 2.0 eV up, which is the classical barrier to capture without light. Any error in HSE06's gap passes into these energies.", "The closed shell at a charge of +1 came out unstable beside a stable open one, from whose structure it wasn't started. So a lower form or spin of it may have been missed, and its energy and levels aren't settled.", "These numbers aren't settled, and are only for information. The charges that came out stable are +3, +2, 0 and −1. With the Fermi level at the valence-band top, the formation energy came out at 1.54 eV at a charge of +1. Counted from the valence-band top, the runs put the level (+2/0) at 0.83 eV.", "O₂ is taken as no richer than at 1000 K and 1 bar, and all else is at 0 K. No growth is in equilibrium with so unstable a crystal. Its own atoms' chemical potentials are on average 0.08 eV higher than those that are used, and one element's may be many times that, which would shift the formation energies, but not the levels.", "The level (+3/+2) lies inside r²SCAN's own valence band, and would leave the gap if it moved with that edge to HSE06's. The depth of the level (0/−1) is nearly all the valence-band top's move to HSE06's and the size correction, so it may in truth be shallow. By this method, the last hole at a charge of +3 is bound hardly more deeply, if at all, than one that traps itself in the perfect crystal, which gains 0.60 eV with its self-interaction avoided. So it may belong or pass to the host, and that charge may not be stable. Its structure at a charge of +1 isn't described here, and may differ by bonds that are broken or made. This Al has no valence electron left to give once the defect's charge is −1, so at +3 the further holes are on the host's atoms. Only the nearest neighbours are listed, so longer bonds may be left out. HSE06 often makes so wide a gap too narrow, by a few tenths of an eV or, in the widest, by over 2 eV, so levels may lie further from one edge or both than is given, and one just inside the true gap may be missed. The edges' error also passes into the formation energies of charged states, and of those with a shallow or localised carrier."]}, "run_times": {"this_property": ["Our DFT code, r²SCAN single point (20 atoms, 32 k-points): 7 s on 4 vCPUs (Intel Xeon).", "Our DFT code, HSE06 single point with band energies (20 atoms, 32 k-points, bands at 1 k-point): 53 s on 16 vCPUs (Intel Xeon).", "Our DFT code, r²SCAN single point with band energies (20 atoms, 5×5×5 k-mesh, bands at 4 k-points): 11 s on 4 vCPUs (Intel Xeon).", "Our DFT code, r²SCAN DFPT Γ-point phonons, permittivity and Born charges with their ground state (20 atoms, 4×4×4 k-mesh, further k-points of its own for the field's response): 71 s on 16 vCPUs (Intel Xeon).", "Our DFT code, r²SCAN DFPT Γ-point phonons with their ground state (20 atoms, 256 k-points): 1.7 min on 16 vCPUs (Intel Xeon).", "pydefect, finite-size charge corrections, 23 runs: 1 to 3 s each on 4 vCPUs (AMD EPYC), summing to 45 s.", "Its runs, timed or not, include those on the perfect crystal, and any on an element, but not those behind its hull of competing phases."]}}